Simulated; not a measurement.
{"formula": "SrCd2O3", "space_group": "Immm", "property": "band gap", "method": {"name": "HSE06, without phonons or spin–orbit coupling, but for the values that name the coupling", "program": "dft", "known_error": "In our tests on 31 oxides and halides of Zn, Cd, Ga, In, Ge, Sn or Sb, HSE06's gap was nearly always narrower than the measured one, by 0.55 eV on average."}, "notes": ["Coordinates of k are in the reciprocal axes of the conventional cell."], "values": {"band_gap_eV": 1.99, "gap_type": "indirect", "valence_top_at": "zone-boundary point k = (0, 0, 1)", "conduction_bottom_at": "Γ", "least_direct_gap_eV": 2.02, "least_direct_gap_at": "Γ", "band_gap_with_spin_orbit_eV": 1.99}, "structure": {"cell": {"a": 3.423, "b": 4.931, "c": 10.151}, "sites": [["Sr", "2a", 0, 0, 0], ["Cd", "4i", 0, 0, 0.3316], ["O", "2d", 0.5, 0, 0.5], ["O", "4j", 0.5, 0, 0.1792]], "relaxed_in": "r²SCAN", "starting_structure": "a calculated one from the Alexandria database"}, "ground_state": {"method": "r²SCAN", "program": "dft", "energy_above_hull_meV_per_atom": 12, "band_gap_eV": 1.2, "magnetic_order": "none"}, "notes_on_the_results": {"notes": ["Spin–orbit coupling doesn't change the gap in r²SCAN on this structure, and so is taken not to change HSE06's."]}, "run_times": {"this_property": ["HSE06 single point with band energies (6 atoms, 243 k-points, bands at 6 k-points): 16 s on 16 vCPUs (Intel Xeon).", "r²SCAN+SOC single point with band energies (6 atoms, 120 k-points, with a search for the band edges over many further k-points): 7 s on 16 vCPUs (Intel Xeon).", "Together these used 6.1 vCPU-minutes.", "Of these, the runs added for a study of the band edges with spin–orbit coupling (methods run: r²SCAN+SOC) used 1.9 vCPU-minutes.", "A calculation may also rest on runs that weren't added for it."]}}